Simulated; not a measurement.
{"formula": "RbBa2Os3O12", "space_group": "R-3m", "property": "a calculation that gave no result", "of": {"calculation": "magnetocrystalline anisotropy", "settings": {"functional": "r2SCAN", "self-consistent": false}}, "method": {"name": "magnetocrystalline anisotropy, for the crystal as relaxed in r²SCAN", "program": "dft"}, "notes": ["The remaining notes are on the crystal's structure and ground state.", "Without a U, r²SCAN can turn an insulating oxide or halide with moments into a metal.", "r²SCAN can give a metal moments that are too large, or that the real one lacks, and can choose the wrong order."], "caution": "The crystal's structure or ground state is in some doubt; see the notes after the results.", "structure": {"cell": {"a": 7.26, "c": 17.006}, "sites": [["Rb", "3a", 0, 0, 0], ["Ba", "6c", 0, 0, 0.3938], ["Os", "9d", 0.5, 0, 0.5], ["O", "18h", 0.1271, 0.8729, 0.733], ["O", "18h", 0.1361, 0.8639, 0.1437]], "relaxed_in": "r²SCAN", "starting_structure": "a calculated one from the Alexandria database"}, "ground_state": {"method": "r²SCAN", "program": "dft", "energy_above_hull_meV_per_atom": 28, "magnetic_order": "ferromagnetic", "kind_of_order_is_decided_in_this_method": false}, "notes_on_the_results": {"notes": ["The anisotropy is not settled, since the spins' response to spin–orbit coupling could not be solved.", "The remaining notes are on the crystal's structure and ground state.", "The magnetic order is undecided, since a rougher run with opposed spins, which are slight within the atomic spheres, ended near or below parallel spins and wasn't followed up."]}, "run_times": {"this_calculation": ["r²SCAN single point with force-theorem magnetic anisotropy, stopped by an error (18 atoms, 175 k-points, spin-polarised): 73 s on 16 vCPUs (Intel Xeon)."]}}